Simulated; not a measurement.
{"material": "amorphous SiO₂/largely crystalline HfO₂ with an oxide layer of 50% Hg and 50% Mo", "family": "dipole layers between amorphous silica and largely crystalline hafnia", "design": {"dopant": "Mo", "codopant": "Hg", "share": 50}, "added_cations_1e14_per_cm2": {"Hg": 3.63, "Mo": 3.63}, "method": "Learned potentials made this structure. NEP89 quenched the two films, and PET-MAD relaxed them, and then, with every mass set to 25 u, melted the middle of the stack at 5000 K, held it at 3200 K for 4.5 ps, cooled it to 1400 K in 9 ps and then to 100 K, and relaxed it. r²SCAN at 500 eV (PAW, Γ point, dipole correction) then relaxed it for up to 12 steps, towards 0.12 eV/Å. Atoms tagged 0 stayed where the potentials put them, and those tagged 2 moved as one body. The undoped stacks' and crystalline oxides' values were calculated beforehand in the DFT code, with the same PAW files. A threshold shift is the vacuum step of a blank, which is the same stack with a layer of HfO₂, less this stack's.", "check_against_measurements": "This method missed its check: for six elements, differences between mean shifts were 0.32 V off, where 0.25 was allowed and predicting no change gives 0.44. That supports a large change's direction, and not its size. The other quantities are unchecked. No measured shift was compared for Hg. No measured shift was compared for Mo.", "limits": "There is no silicon channel, gate metal or fixed charge, and the layer was put at the interface by hand. The potentials have no explicit long-range electrostatics. PET-MAD's energies favour large dipoles more than r²SCAN's do, so it probably exaggerates differences between layers. The slab's free faces can set its gap. The melt's height is fixed by an assumed volume for each oxide, which the added thickness mostly repeats.", "note": "This is one small glass. Its step scatters from glass to glass by 0.6 to 1.2 V, depending on the layer, so only the mean of many is a prediction. A state's shares are as the DFT code divides it among the atoms, and another division would give other shares.", "zero_of_the_shifts": "The blank only adds HfO₂ to HfO₂, which should shift nothing, yet its vacuum step lies 0.26 ± 0.05 V from that of the stack with no layer, for an unknown cause. So the zero of these shifts is unsure by about that much, and those from the blank were mostly more negative than the measured ones.", "threshold_shift_of_all_cells_V": {"mean": -0.669, "standard_error": 0.073, "cells": 98, "mean_from_the_stack_with_no_layer": -0.416}, "left_out_of_the_mean_because": "the gap was under 0.2 eV", "r2SCAN": {"vacuum_step_hafnia_less_silica_eV": -1.549, "slab_gap_eV": 0.049, "highest_filled_state_shares": {"Si": 0.02, "O": 0.74, "Hf": 0.01, "Mo": 0.01, "Hg": 0.22}, "lowest_empty_state_shares": {"Si": 0.0, "O": 0.72, "Hf": 0.03, "Mo": 0.01, "Hg": 0.23}, "threshold_shift_V": -0.593, "largest_force_left_eV_per_angstrom": 0.348, "dopants": {"Hg": {"effective_coordination_number": 2.49, "oxygen_bond_angstrom": 2.158, "share_of_its_oxygens_on_Si": 0.09, "share_of_its_oxygens_on_Hf": 0.45}, "Mo": {"effective_coordination_number": 4.34, "oxygen_bond_angstrom": 1.805, "share_of_its_oxygens_on_Si": 0.42, "share_of_its_oxygens_on_Hf": 0.26}}, "Si_O_Si_bridges": 41, "oxygens_on_one_Si": 14, "O_O_bonds": 0}, "structure_from_the_learned_potentials": {"cell_angstrom": [10.5, 10.5, 30.0], "elements": "Si Si O O O Si O Si Si O O Si O O Si O O O O O O Si O O Si Si Si Si O O O Si O O O O Si O Si O O O O O Si O O O Si O O Si O Si O O Si O O O Si O Si O O O O O Si O Si O Hf O Hf O O O O O O O O O Hf Hf Hf Hf O O O O O O O Hf Hf Hf O O O O O Hf Hf O O O O Hf O Hf O O O Hf O Hf Hf O Hf O O Hf O O O O Hf Hf Hf O Hf O O O O O Hf O Hf O O O O O O O Mo Hg O O Hg O Mo Mo O Hg O O O Hg O O Mo O O O", "tags": "110100111011100001001011010000100110001000000011011111000101111100111011111111111121212121222112112221222221222212122122121212212121112121111222111111111111111111111111", "positions_angstrom": [[5.192, 8.633, 17.181], [5.652, 7.477, 9.642], [6.332, 1.3, 5.34], [3.6, 0.853, 15.344], [5.314, 8.679, 8.548], [4.929, 1.329, 6.194], [5.017, 1.796, 12.213], [7.392, 3.744, 10.541], [4.693, 10.31, 14.717], [9.841, 3.925, 7.067], [5.807, 3.534, 10.341], [2.212, 2.648, 12.202], [8.991, 7.261, 10.728], [1.359, 10.039, 5.587], [8.41, 9.022, 7.534], [3.289, 8.158, 5.767], [5.456, 6.79, 6.563], [7.604, 5.103, 11.407], [3.045, 9.826, 7.78], [9.927, 9.384, 7.105], [4.386, 6.558, 10.152], [8.284, 3.799, 7.529], [2.17, 1.105, 12.41], [4.702, 9.965, 13.068], [10.483, 0.13, 6.232], [6.604, 0.748, 16.617], [7.74, 1.018, 6.114], [6.879, 6.454, 7.258], [4.402, 2.863, 6.274], [0.426, 1.409, 7.102], [6.75, 0.238, 11.279], [3.821, 6.833, 6.546], [3.861, 0.31, 5.504], [4.216, 8.281, 18.513], [6.328, 4.652, 17.046], [8.003, 7.577, 6.929], [0.567, 2.962, 7.493], [3.082, 6.84, 8.024], [0.808, 4.112, 10.241], [7.867, 2.301, 7.101], [8.279, 9.181, 9.126], [9.19, 0.723, 5.361], [6.716, 6.516, 8.877], [3.444, 5.372, 5.92], [4.472, 10.071, 8.553], [1.948, 3.514, 6.919], [10.074, 0.775, 11.006], [4.379, 10.425, 10.213], [2.856, 9.693, 6.15], [0.378, 5.7, 15.414], [1.469, 9.424, 14.211], [3.328, 5.743, 9.192], [6.485, 8.108, 10.86], [6.35, 5.934, 16.128], [8.104, 3.951, 9.121], [0.556, 2.949, 9.112], [3.469, 4.04, 6.869], [0.696, 1.242, 15.997], [7.447, 10.14, 6.896], [5.711, 2.005, 17.166], [4.787, 3.232, 11.549], [4.548, 8.962, 15.684], [9.036, 5.829, 11.395], [10.044, 5.066, 10.434], [3.98, 4.497, 8.374], [5.157, 0.792, 7.728], [1.977, 5.232, 9.894], [8.046, 2.556, 11.382], [5.189, 0.271, 11.678], [7.414, 4.981, 6.833], [8.054, 8.577, 10.65], [6.033, 7.274, 16.921], [7.882, 6.868, 20.48], [3.916, 3.851, 15.763], [7.45, 1.337, 20.61], [2.219, 3.254, 17.652], [0.563, 10.319, 18.91], [7.386, 5.07, 19.637], [6.176, 0.432, 15.067], [2.342, 0.301, 20.68], [5.978, 7.639, 20.959], [9.152, 0.274, 20.648], [2.454, 9.713, 24.651], [9.58, 7.987, 21.058], [2.452, 3.029, 23.126], [2.666, 4.158, 19.42], [5.952, 8.278, 23.131], [2.371, 9.434, 19.089], [4.202, 6.875, 22.645], [5.918, 2.826, 21.006], [9.454, 9.709, 24.656], [7.702, 9.397, 22.839], [2.452, 1.653, 24.598], [7.707, 2.57, 19.029], [5.423, 5.769, 14.817], [4.204, 0.364, 24.223], [3.622, 1.991, 17.049], [9.299, 4.067, 19.416], [2.453, 6.904, 24.601], [0.703, 9.396, 22.836], [0.706, 6.876, 22.644], [8.179, 1.068, 16.755], [0.702, 4.147, 22.833], [5.953, 3.03, 23.126], [7.704, 0.362, 24.224], [2.45, 4.462, 24.652], [7.701, 6.877, 22.645], [9.492, 2.819, 21.055], [4.202, 1.626, 22.642], [7.703, 5.613, 24.224], [0.705, 1.625, 22.64], [9.453, 3.029, 23.125], [9.478, 5.54, 20.824], [5.954, 4.458, 24.655], [3.511, 0.513, 18.454], [4.202, 5.613, 24.226], [7.704, 1.625, 22.641], [9.726, 2.266, 16.949], [0.704, 5.612, 24.223], [9.453, 6.9, 24.598], [0.394, 1.222, 20.481], [4.203, 4.147, 22.838], [2.549, 5.706, 20.823], [9.453, 8.279, 23.13], [2.416, 2.848, 20.914], [4.206, 9.399, 22.834], [9.453, 1.649, 24.594], [0.733, 4.933, 19.219], [2.454, 8.28, 23.128], [4.125, 1.35, 20.461], [0.704, 0.364, 24.222], [4.496, 5.302, 19.269], [4.181, 6.969, 20.367], [9.331, 4.166, 17.271], [5.952, 9.707, 24.66], [5.8, 0.266, 20.441], [9.454, 4.46, 24.653], [2.581, 8.215, 20.853], [6.067, 3.795, 18.798], [10.009, 9.04, 16.107], [0.704, 6.571, 20.579], [5.954, 1.647, 24.593], [7.704, 4.147, 22.836], [5.95, 6.898, 24.601], [1.171, 7.598, 18.847], [8.126, 7.618, 18.697], [8.936, 1.006, 13.553], [10.392, 2.287, 18.801], [0.967, 9.922, 15.786], [0.758, 6.621, 17.169], [3.269, 3.172, 11.018], [0.871, 3.393, 11.677], [9.353, 9.178, 18.686], [8.644, 9.362, 11.911], [9.334, 5.198, 14.733], [3.912, 4.725, 14.257], [6.201, 9.89, 17.478], [2.122, 7.556, 12.6], [2.825, 6.107, 14.156], [2.116, 9.235, 16.949], [4.275, 2.805, 19.03], [1.274, 9.831, 11.679], [7.908, 6.038, 15.447], [2.68, 3.479, 13.53], [8.577, 0.799, 11.918], [9.494, 5.824, 13.003], [4.963, 4.364, 12.704], [9.252, 3.501, 14.694]]}, "structure_after_r2SCAN": {"cell_angstrom": [10.5, 10.5, 30.0], "elements": "Si Si O O O Si O Si Si O O Si O O Si O O O O O O Si O O Si Si Si Si O O O Si O O O O Si O Si O O O O O Si O O O Si O O Si O Si O O Si O O O Si O Si O O O O O Si O Si O Hf O Hf O O O O O O O O O Hf Hf Hf Hf O O O O O O O Hf Hf Hf O O O O O Hf Hf O O O O Hf O Hf O O O Hf O Hf Hf O Hf O O Hf O O O O Hf Hf Hf O Hf O O O O O Hf O Hf O O O O O O O Mo Hg O O Hg O Mo Mo O Hg O O O Hg O O Mo O O O", "tags": "110100111011100001001011010000100110001000000011011111000101111100111011111111111121212121222112112221222221222212122122121212212121112121111222111111111111111111111111", "positions_angstrom": [[5.394, 8.842, 16.767], [5.654, 7.475, 9.634], [6.332, 1.3, 5.34], [3.782, 1.044, 14.887], [5.314, 8.679, 8.548], [4.929, 1.329, 6.194], [5.111, 1.785, 12.131], [7.389, 3.731, 10.518], [4.838, 10.432, 14.353], [9.841, 3.925, 7.067], [5.83, 3.449, 10.207], [2.218, 2.742, 12.225], [8.948, 7.29, 10.741], [1.359, 10.039, 5.587], [8.41, 9.022, 7.534], [3.289, 8.158, 5.767], [5.456, 6.79, 6.563], [7.595, 5.096, 11.369], [3.045, 9.826, 7.78], [9.927, 9.384, 7.105], [4.388, 6.555, 10.152], [8.284, 3.799, 7.529], [2.074, 1.211, 12.554], [4.792, 9.92, 12.791], [10.483, 0.13, 6.232], [6.756, 0.934, 16.162], [7.74, 1.018, 6.114], [6.879, 6.454, 7.258], [4.402, 2.863, 6.274], [0.426, 1.409, 7.102], [6.838, 0.276, 11.03], [3.821, 6.833, 6.546], [3.861, 0.31, 5.504], [4.342, 8.551, 18.037], [6.574, 4.882, 16.433], [8.003, 7.577, 6.929], [0.567, 2.962, 7.493], [3.082, 6.84, 8.024], [0.792, 4.142, 10.214], [7.867, 2.301, 7.101], [8.279, 9.181, 9.126], [9.19, 0.723, 5.361], [6.716, 6.516, 8.877], [3.444, 5.372, 5.92], [4.472, 10.071, 8.553], [1.948, 3.514, 6.919], [10.1, 0.783, 10.769], [4.358, 10.482, 10.152], [2.856, 9.693, 6.15], [0.731, 5.851, 14.952], [1.015, 9.401, 13.882], [3.33, 5.744, 9.182], [6.454, 8.126, 10.865], [6.59, 6.23, 15.598], [8.104, 3.951, 9.121], [0.556, 2.949, 9.112], [3.469, 4.04, 6.869], [0.718, 1.441, 15.508], [7.447, 10.14, 6.896], [5.884, 2.221, 16.639], [4.801, 3.174, 11.404], [4.664, 9.125, 15.337], [9.029, 5.834, 11.344], [10.035, 5.112, 10.34], [3.98, 4.497, 8.374], [5.157, 0.792, 7.728], [1.999, 5.236, 9.915], [8.067, 2.565, 11.388], [5.303, 0.302, 11.487], [7.414, 4.981, 6.833], [8.019, 8.604, 10.64], [6.236, 7.48, 16.551], [7.992, 7.231, 19.891], [4.18, 4.266, 15.534], [7.641, 1.791, 19.973], [2.307, 3.459, 17.072], [0.786, 10.76, 18.333], [7.561, 5.527, 18.932], [6.346, 0.528, 14.634], [2.541, 0.661, 20.102], [6.127, 7.999, 20.327], [9.35, 0.682, 19.914], [2.61, 10.143, 24.008], [9.736, 8.429, 20.327], [2.607, 3.458, 22.483], [2.804, 4.498, 18.733], [6.107, 8.707, 22.488], [2.588, 9.778, 18.538], [4.358, 7.304, 22.002], [6.112, 3.26, 20.343], [9.609, 10.139, 24.013], [7.857, 9.826, 22.196], [2.607, 2.082, 23.955], [7.909, 3.015, 18.376], [5.619, 6.118, 14.318], [4.36, 0.793, 23.58], [3.799, 2.291, 16.465], [9.467, 4.488, 18.793], [2.608, 7.333, 23.958], [0.858, 9.826, 22.193], [0.861, 7.305, 22.002], [8.332, 1.259, 16.317], [0.858, 4.576, 22.19], [6.108, 3.459, 22.483], [7.859, 0.792, 23.581], [2.606, 4.891, 24.009], [7.856, 7.306, 22.002], [9.643, 3.214, 20.412], [4.357, 2.055, 21.999], [7.858, 6.042, 23.582], [0.86, 2.054, 21.997], [9.608, 3.458, 22.482], [9.638, 5.954, 20.213], [6.109, 4.887, 24.012], [3.734, 0.816, 17.902], [4.358, 6.042, 23.584], [7.859, 2.054, 21.998], [9.764, 2.584, 16.297], [0.859, 6.042, 23.58], [9.608, 7.329, 23.956], [0.67, 1.738, 19.836], [4.358, 4.577, 22.195], [2.689, 6.015, 20.202], [9.608, 8.708, 22.487], [2.454, 3.197, 20.221], [4.361, 9.829, 22.191], [9.608, 2.078, 23.951], [0.881, 5.343, 18.55], [2.609, 8.709, 22.486], [4.322, 1.714, 19.847], [0.859, 0.793, 23.579], [4.65, 5.647, 18.654], [4.326, 7.271, 19.809], [9.466, 4.634, 16.605], [6.107, 10.136, 24.017], [6.02, 0.693, 19.83], [9.609, 4.889, 24.01], [2.715, 8.546, 20.263], [6.201, 4.163, 18.201], [9.944, 9.301, 16.176], [0.908, 6.924, 19.955], [6.109, 2.077, 23.95], [7.859, 4.577, 22.193], [6.105, 7.328, 23.958], [1.288, 8.03, 18.251], [8.221, 8.248, 18.196], [9.157, 0.999, 13.407], [10.528, 2.728, 18.145], [0.857, 10.127, 15.406], [1.073, 6.987, 16.554], [3.264, 3.074, 10.962], [0.882, 3.468, 11.67], [9.625, 9.613, 18.291], [8.621, 9.413, 11.894], [9.567, 5.259, 14.681], [4.083, 4.998, 13.938], [6.368, 10.112, 17.066], [2.454, 7.823, 12.102], [3.034, 6.385, 13.714], [2.221, 9.575, 16.379], [4.412, 3.164, 18.42], [1.378, 10.047, 11.322], [8.16, 6.384, 15.071], [2.779, 3.664, 13.456], [8.68, 0.822, 11.797], [9.561, 5.784, 12.9], [5.033, 4.4, 12.451], [9.517, 3.525, 14.376]]}, "run_times": ["melt and quench of 2 cells with the learned potential PET-MAD, 64 runs (168 atoms): 3,523 to 6,731 s each on 4 vCPUs (AMD EPYC, Intel Xeon).", "r²SCAN relaxation, 121 runs (168 atoms): 166 to 1,417 s each on 16 vCPUs (AMD EPYC, Intel Xeon).", "HSE06 single point, 3 runs (168 atoms): 482 to 1,076 s each on 16 vCPUs (AMD EPYC, Intel Xeon)."]}